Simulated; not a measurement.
{"formula": "GaAs", "space_group": "F-43m", "property": "point defect", "of": {"defect": "Te on As's site"}, "method": {"name": "HSE06 supercell at one k-point, with the atoms relaxed from where r²SCAN left them after a search in PBEsol, and corrected for its size, with r²SCAN's changes of energy in a larger supercell of 128 atoms", "program": "VASP 6.6.1, with our DFT code for the band gap and the permittivities, and pydefect 0.10.1 for the correction", "known_error": "Twenty donors' levels were 0.13 eV from measured ones on average, but the eight deeper than 0.1 eV were 0.3 off and the worst 1.2; those tests had no larger supercell and no relaxation in the hybrid. This method failed a later check on impurities of many sorts, though it would have passed without the cases in Ge. It missed 11 of 52 measured levels, and we allowed at most a fifth. With each missed one put at a band edge, it was off by 17% of the gap on average, and a guess of mid-gap by 24%. That leaves out 54 more, which it hadn't settled or hadn't been run for. Of the 33 in hosts other than Ge it missed 2, and was off by 9%, against that guess's 24%."}, "notes": ["Charges from +1 to −1 were calculated, in a supercell of 54 atoms whose images lie 12.0 Å apart. There, at one mean-value k-point, away from Γ, VASP relaxed nine defect structures with PBEsol, and then, with r²SCAN, the best at each charge that the defect held. A relaxation stops, often at its first step in the second functional, once it is predicted to gain under 4 meV more in the first or 8 meV in the second, and that gain is counted. One that runs out of steps may have up to 50 meV left. The size correction (after Kumagai and Oba) uses a static permittivity of 13.6.", "A DX centre isn't ruled out, since the search has missed that deep state of charge −1 in other such donors. Only the nearest neighbours are listed, so longer bonds may be left out.", "A shallow level's depth isn't the hybrid's own, since the model takes its mass and permittivity from the study in r²SCAN."], "structure": {"cell": {"a": 5.666}, "sites": [["Ga", "4a", 0, 0, 0], ["As", "4c", 0.25, 0.25, 0.25]], "relaxed_in": "r²SCAN", "starting_structure": "a measured one from the Crystallography Open Database"}, "values": {"host_band_gap_eV": 1.35, "stable_charges": [1, 0], "further_charges_may_be_stable": true, "transition_levels": [{"charges": "+1/0", "above_valence_band_eV": 1.35, "below_conduction_band_eV": 0.0, "kind": "shallow donor"}]}, "measured": ["Measured on GaAs (F-43m): defect level below the conduction band 0.006 eV (for Te, donor, low concentration).", "Measured on GaAs (zincblende, F-43m): defect level below the conduction band 0.0058 eV (for Te, donor).", "Measured on GaAs (F-43m): defect level below the conduction band 5.8 meV, or 0.0058 eV (for Te, donor, As site).", "Measured on GaAs (F-43m): defect level below the conduction band 0.006 eV (for Te, donor).", "Measured on GaAs (F-43m): defect level below the conduction band 0.006 eV (for Te, simple donor)."], "ground_state": {"method": "r²SCAN", "program": "our DFT code", "energy_above_hull_meV_per_atom": 0, "magnetic_order": "none"}, "notes_on_the_results": {"notes": ["VASP then relaxed the perfect cell and three of the defect's structures in HSE06, on the same lattice. The perfect cell's atoms hardly moved. The valence-band top is the perfect cell's highest level, moved by r²SCAN's step from its k-point to the true top, and the gap of 1.4 eV is HSE06's by our DFT code.", "With r²SCAN, VASP also relaxed the states that are stable or nearly so in a larger supercell, of 128 atoms whose images lie 16.0 Å apart, and corrected them likewise. That changed their energies by −0.02 eV at +1. HSE06 wasn't run in that cell, and its energies at those charges are given the same changes.", "As the Fermi level rises through the gap, the defect's charge goes from +1 to 0. (+1/0) is shallow: no deeper state of its electron was found, and a hydrogen-like model with a calculated band mass of 0.072 free-electron masses binds it by under 0.01 eV. No negative state was found to be stable in the gap.", "Counting from the valence-band top, the study from r²SCAN's energies, in the same gap, has (+1/0) shallow, under 0.01 eV from the conduction-band bottom by a hydrogen-like model.", "At a charge of +1, it has 4 Ga at 2.67 Å, where As had 4 Ga at 2.45 Å.", "The defect's own relaxation in HSE06 gained 0.00 eV at +1, 0.01 eV at 0 and 0.01 eV at −1.", "The remaining notes are on the crystal's structure and ground state.", "At its size, the gap in r²SCAN is typically 20 to 40% too narrow, by our tests, and can be under half the real one."]}, "run_times": {"this_property": ["Our DFT code, r²SCAN single point (2 atoms, 6×6×6 k-mesh): 3 s on 4 vCPUs (AMD EPYC).", "Our DFT code, HSE06 single point with band energies (2 atoms, 7×7×7 k-mesh, bands at 1 k-point): 8 s on 16 vCPUs (AMD EPYC).", "Our DFT code, r²SCAN single point with band energies (2 atoms, 7×7×7 k-mesh, bands at 4 k-points): 4 s on 4 vCPUs (AMD EPYC).", "Our DFT code, r²SCAN DFPT Γ-point phonons, permittivity and Born charges with their ground state (2 atoms, 8×8×8 k-mesh, 8×8×8 k-mesh for the density and further k-points of its own for the field's response): 16 s on 4 vCPUs (Intel Xeon).", "pydefect, finite-size charge corrections, 11 runs: 2 to 3 s each on 4 vCPUs (AMD EPYC), summing to 30 s.", "Its runs, timed or not, include those on the perfect crystal, and the semilocal search for the defect's structures."]}}